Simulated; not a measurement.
{"formula": "YbAu3Ga7", "space_group": "R-3c", "property": "optical response and colour of a metal", "method": {"name": "r²SCAN", "program": "dft", "known_error": "In our tests on 21 metals, its reflectance near 633 nm missed the measured one by 4 percentage points in the median, but by 19 to 28 in copper, TiN and AuAl₂, and in an earlier test by 38 in VN."}, "notes": ["The spectrum is that of independent particles, without local fields or spin–orbit coupling. The free electrons' damping isn't calculated, but taken as 0.1 eV. The transitions between bands are smeared by 0.1 eV, and their lifetimes, which would smooth peaks and dips, are left out.", "A reflectance is a flat surface's at normal incidence, and the colour is that of its mirror reflection in daylight. They and ε are means over polarisations. The film is free-standing and has that mean ε, and the sunlight is AM1.5G. The sphere is far smaller than the wavelength, and a value for a range is a mean over photon energy.", "r²SCAN puts the filled d bands of Au too high, so any transitions from them begin too low, in a true metal by some tenths of an eV. Correlation, which makes the electrons of a narrow f band heavier, is left out, so the real plasma energies are probably lower. r²SCAN misplaces the f levels of Yb, so the transitions from or to them are unreliable.", "The lowest plasmon is taken as the first energy at which ε₁ rises through zero with an ε₂ under 2, or under 5 if that zero is sharp. The strongest peak of energy loss can lie far higher. Over 8 eV ε₁ often grazes zero, so the plasmon can be many eV wide, and another zero could have counted. Its energy hasn't been tested against measurement.", "The remaining notes are on the crystal's structure and ground state.", "r²SCAN binds trivalent Yb too weakly, by about 0.6 eV for each Yb atom beyond its usual error, and divalent YbCl₂ by 0.4, in our tests against measurement. It also puts Yb's filled 4f levels too high, which narrows the gap of a compound of divalent Yb or closes it."], "caution": "The crystal's structure or ground state is in some doubt; see the notes after the results.", "values": {"unscreened_plasma_energy_of_free_electrons_eV": 3.71, "least_unscreened_plasma_energy_over_polarisations_eV": 3.01, "polarisation_of_plasmon_and_onset": "across c", "lowest_plasmon_eV": 14.4, "interband_onset_eV": null, "reflectance_percent": {"450 nm": 67, "550 nm": 67, "633 nm": 68, "650 nm": 67}, "permittivity_at_633_nm": {"ε1": -9.1, "ε2": 35}, "interband_ε2": {"0.5 eV": 89, "0.75 eV": 52, "1 eV": 45, "1.25 eV": 45, "1.5 eV": 44, "2 eV": 34, "3 eV": 16, "5 eV": 5.6}, "plasmonic_quality_−ε1/ε2_at_633_nm": 0.26, "colour_CIELAB": {"L*": 86, "a*": 0, "b*": 1, "C*": 1}, "sunlight_absorbed_by_an_opaque_piece_percent": 33, "daylight_through_a_10_nm_film_percent": 13, "width_of_hyperbolic_range_eV": 0.0, "absorption_of_a_small_sphere_in_water_um2_per_um3": {"400 to 700 nm": 10, "700 to 1350 nm": 3.1}, "mean_interband_ε2_from_800_to_2500_nm": 51}, "structure": {"cell": {"a": 8.179, "c": 20.815}, "sites": [["Yb", "6b", 0, 0, 0], ["Au", "18e", 0.3175, 0, 0.25], ["Ga", "6a", 0, 0, 0.25], ["Ga", "36f", 0.0123, 0.2048, 0.1345]], "relaxed_in": "r²SCAN", "starting_structure": "a measured one from the Crystallography Open Database"}, "ground_state": {"method": "r²SCAN", "program": "dft", "energy_above_hull_meV_per_atom": 8, "magnetic_order": "none"}, "notes_on_the_results": {"notes": ["The free electrons' plasma energy is 3.71 eV (4.0 across c and 3.0 along c). The plasmon is given for light polarised across c, where the crystal conducts best. With the transitions between bands, the lowest plasmon lies at 14.40 eV, where that polarisation's ε₁ rises through zero and ε₂, with the free electrons' part, is 0.70.", "For light polarised across c, the ε₂ of the transitions between bands is already over 1 at 0.3 eV, the lowest energy that is looked at, so no onset is given. A clear window, in which it stays under 1 just above the plasmon, is looked for only where the plasmon lies under 5 eV.", "At 633 nm, by axis, ε is −14 + 33i across c and 0.54 + 40i along c. Depending on the polarisation, it reflects 70% across c and 64% along c, a contrast of 6 points.", "The absorption of a small sphere of it in water has no strong, clear peak between 0.5 and 5 eV, but rises to 85 μm² per μm³ by 5 eV. The sphere's plasmon needs ε₁ near −3.5 and a small ε₂.", "From 0.69 eV to 1.97 eV, ε₁ is negative for one polarisation and positive for another. But to count as hyperbolic it has to be larger in size than ε₂ in both, and no such range is 0.05 eV wide. Within that stretch it comes nearest at 0.80 eV, where ε is −21 + 61i across c and 12 + 35i along c.", "The remaining notes are on the crystal's structure and ground state.", "Spin–orbit coupling takes the ground state's density of states at the Fermi level from 0.47 to 0.88 per eV per atom. So large a change may come from a sharp peak, and is then unreliable."]}, "run_times": {"this_property": ["r²SCAN single point with independent-particle optics (22 atoms, 196 k-points, 301 bands, k·p interpolation between the k-points): 1.9 min on 16 vCPUs (AMD EPYC)."]}}